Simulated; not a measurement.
{"formula": "Rb2TlFeO4", "space_group": "I-4", "property": "refractive index and optical absorption", "method": {"name": "r²SCAN+U by independent particles, moved to HSE06's gap, without excitons, local fields, phonons or spin–orbit coupling", "program": "dft", "known_error": "We have no test on magnets, and in our tests on 54 other crystals with direct gaps over 1.2 eV, it missed the refractive index measured below the gap by 3% on average."}, "notes": ["In a magnet one shift for all transitions is crude, and those within an ion's own shell, which colour many such crystals, are missing. If p, d or f levels of Tl form a band edge, spin–orbit coupling mixes them, which can brighten a weak or forbidden transition, though not one that parity forbids, and can shrink the spread between polarisations.", "The onsets share the error of HSE06's gap. In our tests on 44 magnetic insulators of 3d metals, HSE06 missed the measured gap, mostly an edge of absorption, by 0.7 eV on average, and was usually too wide.", "The remaining notes are on the crystal's structure and ground state.", "In our tests on oxides, the gap in r²SCAN with a U missed measured ones by 0.5 eV on average, and was about as often too wide as too narrow.", "r²SCAN+U can choose the wrong magnetic order, or give one to a crystal that really has none."], "structure": {"cell": {"a": 6.137, "c": 7.887}, "sites": [["Rb", "2a", 0, 0, 0], ["Rb", "2c", 0, 0.5, 0.25], ["Tl", "2b", 0, 0, 0.5], ["Fe", "2d", 0, 0.5, 0.75], ["O", "8g", 0.1401, 0.275, 0.6295]], "relaxed_in": "r²SCAN+U (U = 2.5 eV on Fe)", "starting_structure": "a calculated one from the Alexandria database"}, "values": {"refractive_index_at_long_wavelengths": 1.94, "electronic_permittivity": 3.77, "refractive_index_at_589_nm": 2.06, "refractive_index_at_589_nm_by_polarisation": {"across c": 2.09, "along c": 2.01}, "birefringence_at_long_wavelengths": 0.092, "birefringence_at_589_nm": 0.081, "abbe_number": null, "onset_of_direct_absorption_at_1_per_μm_eV": 2.73, "onset_above_band_gap_eV": 0.09, "onset_of_direct_absorption_at_10_per_μm_eV": 3.12, "direct_absorption_at_589_nm_per_μm": 0, "efficiency_of_an_ideal_solar_cell_0.5_μm_thick_by_direct_absorption_percent": 7.9}, "ground_state": {"method": "r²SCAN+U", "program": "dft", "energy_above_hull_meV_per_atom": 54, "magnetic_order": "antiferromagnetic"}, "notes_on_the_results": {"notes": ["Every transition is moved up by 0.96 eV, which makes the least direct gap 2.70 eV, as in HSE06. The band gap in HSE06 is 2.64 eV, and without phonons nothing is absorbed between the two.", "The transition across r²SCAN+U's least direct gap is weak: its Kane energy 2|p|²/m is 0.41 eV, as a mean over polarisations (0.00 across c and 1.2 along c). The first transition at that point whose mean Kane energy is 1 eV or more lies 0.28 eV higher.", "Some polarisation reaches 1 per μm at 2.70 eV, and at 2.97 eV all of them do, a spread of 0.27 eV. By axis, it is first reached at 2.97 eV across c and 2.70 eV along c.", "Up to 10 eV, the mean ε₂, smoothed by 0.1 eV, has 6 peaks, of which the lowest in energy and the most prominent are 2.6 at 3.7 eV, 2.3 at 4.2 eV, 3.0 at 4.8 eV and 2.3 at 8.5 eV.", "The mean index rises by 0.1371 from 656 to 486 nm, for an Abbe number of 7.7, which doesn't count, since the crystal absorbs at or near those wavelengths.", "Sunlight (AM1.5G) offers 4.6 mA/cm² above the band gap of 2.64 eV, of which a film 500 nm thick on a mirror, with no reflection at its front, absorbs 3.7 by direct transitions. With only the radiative loss of a perfect absorber with that gap, a film's efficiency would be 7.9%."]}, "run_times": {"this_property": ["HSE06 single point (16 atoms, 32 k-points, spin-polarised): 15 s on 16 vCPUs (Intel Xeon 6975P-C).", "r²SCAN+U single point with independent-particle optics (16 atoms, 144 k-points, 36-point k-mesh for the optics, 140 bands, k·p interpolation between the k-points, spin-polarised): 38 s on 16 vCPUs (AMD EPYC).", "r²SCAN+U single point with independent-particle optics (16 atoms, 144 k-points, 1 k-point for the optics, 36 empty bands, spin-polarised): 38 s on 16 vCPUs (AMD EPYC).", "Together these used 24 vCPU-minutes."]}}